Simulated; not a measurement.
{"formula": "Ca3Al2Si3O12", "space_group": "Ia-3d", "property": "large polarons", "method": {"name": "r²SCAN, by Fröhlich's model and Feynman's solution of it, from the band masses, the Born charges and the vibrations at Γ", "program": "dft", "known_error": "In our tests on six simple semiconductors and halides, the electrons' coupling lay within 20% of the value that follows from measurements in five (listed by Devreese, arXiv:cond-mat/0004497) and was half of it in CuCl (whose measured phonon we took from memory), and holes, edges of d or f bands and compounds of Pb, Bi or Po weren't tested."}, "notes": ["Masses are in electron masses, at the polar phonons' energy from each band edge, and α is the Fröhlich coupling. The model leaves out short-range forces, which can trap a carrier whatever its α.", "The remaining notes are on the crystal's structure and ground state.", "The gap in r²SCAN is typically 20 to 30% too narrow, by our tests."], "structure": {"cell": {"a": 11.846}, "sites": [["Ca", "24c", 0.125, 0, 0.25], ["Al", "16a", 0, 0, 0], ["Si", "24d", 0.375, 0, 0.25], ["O", "96h", 0.0383, 0.0451, 0.6512]], "relaxed_in": "r²SCAN", "starting_structure": "a measured one from the Crystallography Open Database"}, "values": {"electron_frohlich_coupling": 2.18, "electron_polaron_binding_meV": 190, "electron_polaron_mass_m_e": 1.0, "hole_frohlich_coupling": 6.6, "hole_polaron_binding_meV": null, "hole_polaron_mass_m_e": null, "mean_longitudinal_polar_phonon_meV": 85}, "ground_state": {"method": "r²SCAN", "program": "dft", "energy_above_hull_meV_per_atom": 0, "magnetic_order": "none"}, "notes_on_the_results": {"notes": ["ε∞ is 3.05 and ε₀ is 8.64, and 1/ε∞ − 1/ε₀, as a mean over directions, is 0.212. The longitudinal polar modes that screen most lie between 66 and 124 meV.", "Electrons, at Γ: the conductivity mass is 0.65, and α uses ⟨√m⟩² = 0.63. Summed over the polar modes, α is 2.18, and with a mean phonon of 85 meV the length √(ħ/2mω) is 8.5 Å. The polaron is bound by 190 meV, and its mass is 1.0.", "Holes, at Γ: the conductivity mass is 8.6, and α uses ⟨√m⟩² = 5.7, over 3 bands. Summed over the polar modes, α is 6.60, and with a mean phonon of 85 meV the length √(ħ/2mω) is 2.8 Å. The polaron is bound by 637 meV, and its mass is 90. The bands' mixing, which is left out, would make the polaron heavier. The polaron's binding and mass count as no value, since so strongly coupled a carrier may well trap itself and hop, which a large polaron's model doesn't describe. Many carriers would lie further from the edge than the band was followed, so the conductivity mass and the polaron's mass are rough.", "Each band within 0.12 eV of an edge is calculated out to 0.4 Å⁻¹ from it, and interpolated smoothly between the calculated directions. The conductivity mass is from the carriers' mean squared speed in those bands, by Boltzmann's weights. Their kT is set to two fifths of the phonons' energy, so that a parabolic band's current would be carried at that energy.", "For the coupling and the range of masses, a band is taken as a parabola in each direction, which understates α and the polaron's mass where it flattens further out. Where it doesn't reach the phonons' energy, the parabola is fitted where it comes nearest to that, and is rough. In the coupling, a split-off band counts by its Boltzmann factor at 300 K, or is left out if it's over 0.04 eV away and flat in some direction. A polaron's mass is the conductivity mass times the factor that Feynman's whole solution gives for the ellipsoid that best fits its band."]}, "run_times": {"this_property": ["r²SCAN DFPT Γ-point phonons, permittivity and Born charges with their ground state (80 atoms, 3×3×3 k-mesh, further k-points of its own for the field's response): 9.0 min on 16 vCPUs (Intel Xeon).", "r²SCAN single point with band energies (80 atoms, 3×3×3 k-mesh, bands at 49 k-points): 89 s on 16 vCPUs (Intel Xeon).", "Together these used 2.8 vCPU-hours."]}}